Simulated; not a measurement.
{"formula": "La2Ir3ZnSb4", "space_group": "P-4m2", "property": "Mössbauer parameters", "of": {"nucleus": "121Sb"}, "method": {"name": "r²SCAN", "program": "dft", "known_error": "In our tests its isomer shifts missed 16 measured ones by 0.5 mm/s on average, and its quadrupole couplings missed 83 measured ones of various elements, three of them Sb's, by 10% in the median."}, "notes": ["The parameters are for atoms at rest. Velocities are for the γ ray of 37.13 keV. The coupling is eQVzz, for the ground level's tabulated quadrupole moment Q of −543 mb (Stone, IAEA, INDC(NDS)-0833, 2021). A site's number counts its element's sites in the structure's order.", "The isomer shift is against InSb, from the density at the nucleus by a straight line that is fitted to the measured shifts of 16 sites. In our tests that line put InSb itself at +0.47 mm/s, and not at zero. How well it ranks similar crystals hasn't been tested.", "Spin–orbit coupling is left out, which can move the gradients at and beside Ir and Sb. In our tests it moved some heavy elements' by next to nothing, and Bi's in Bi₂Se₃ by over half."], "structure": {"cell": {"a": 4.612, "c": 10.467}, "sites": [["La", "2g", 0, 0.5, 0.248], ["Ir", "1a", 0, 0, 0], ["Ir", "2g", 0, 0.5, 0.6186], ["Zn", "1b", 0.5, 0.5, 0], ["Sb", "1c", 0.5, 0.5, 0.5], ["Sb", "1d", 0, 0, 0.5], ["Sb", "2g", 0, 0.5, 0.867]], "relaxed_in": "r²SCAN", "starting_structure": "a calculated one from the Alexandria database"}, "values": {"sites": {"Sb1": {"isomer_shift_mm_per_s": 2.04, "quadrupole_coupling_mm_per_s": 4.39, "Vzz_1e21_V_per_m2": -10.0, "asymmetry": 0, "Vzz_axis": "along c"}, "Sb2": {"isomer_shift_mm_per_s": 1.79, "quadrupole_coupling_mm_per_s": 5.2, "Vzz_1e21_V_per_m2": -11.9, "asymmetry": 0, "Vzz_axis": "along c"}, "Sb3": {"isomer_shift_mm_per_s": 2.02, "quadrupole_coupling_mm_per_s": -3.56, "Vzz_1e21_V_per_m2": 8.12, "asymmetry": 0.23, "Vzz_axis": "at right angles to c"}}, "mean_isomer_shift_mm_per_s": 1.97}, "ground_state": {"method": "r²SCAN", "program": "dft", "energy_above_hull_meV_per_atom": 89, "magnetic_order": "none"}, "notes_on_the_results": {"notes": ["By Löwdin's projections, Sb1's valence shell holds 1.53 s and 3.35 p electrons, of which the p orbital along the axis of Vzz holds 1.22 electrons, and the two across it 1.06 each on average; Sb2's valence shell holds 1.55 s and 3.34 p electrons, of which the p orbital along the axis of Vzz holds 1.23 electrons, and the two across it 1.05 each on average; Sb3's valence shell holds 1.58 s and 3.71 p electrons, of which the p orbital along the axis of Vzz holds 1.27 electrons, and the two across it 1.22 each on average. These counts move charge from anions to cations, so they compare only between sites with like neighbours, and to about 0.03 electron. In our tests an imbalance of under 0.2 electron followed the gradient poorly. In a few test crystals an s electron was worth about −19 mm/s of shift, and a p electron +1."]}, "run_times": {"this_property": ["r²SCAN single point with electric field gradients (10 atoms, 1,800 k-points): 32 s on 16 vCPUs (AMD EPYC).", "r²SCAN single point with electric field gradients (10 atoms, 800 k-points): 63 s on 4 vCPUs (AMD EPYC).", "r²SCAN single point (10 atoms, 384 k-points): 41 s on 4 vCPUs (AMD EPYC).", "Together these used 15 vCPU-minutes."]}}